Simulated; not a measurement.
{"formula": "Pb5S2I6", "space_group": "C2/m", "property": "large polarons", "method": {"name": "r²SCAN+rVV10, by Fröhlich's model and Feynman's solution of it, from the band masses, the Born charges and the vibrations at Γ, with the response to a field in r²SCAN", "program": "dft", "known_error": "In our tests on six simple semiconductors and halides, the electrons' coupling lay within 20% of the value that follows from measurements in five (listed by Devreese, arXiv:cond-mat/0004497) and was half of it in CuCl (whose measured phonon we took from memory), and holes, edges of d or f bands and compounds of Pb, Bi or Po weren't tested."}, "notes": ["Spin–orbit coupling is left out. Where an edge is made of the levels of Pb or I, other than s levels, it can change that carrier's mass severalfold, and the other values change with the mass.", "Masses are in electron masses, at the polar phonons' energy from each band edge, and α is the Fröhlich coupling. The model leaves out short-range forces, which can trap a carrier whatever its α.", "Here k is in the reciprocal vectors of the cell that is given.", "The remaining notes are on the crystal's structure and ground state.", "Without spin–orbit coupling, the gap in r²SCAN+rVV10 of a halide of Tl or Pb is typically about 10% too narrow.", "With spin–orbit coupling a gap in r²SCAN+rVV10 is usually too narrow, so it needn't be nearer the real one than the gap without."], "values": {"electron_frohlich_coupling": 2.59, "electron_polaron_binding_meV": 39, "electron_polaron_mass_m_e": 1.1, "hole_frohlich_coupling": 3.0, "hole_polaron_binding_meV": 45, "hole_polaron_mass_m_e": 1.7, "mean_longitudinal_polar_phonon_meV": 15}, "structure": {"cell": {"a": 14.4, "b": 4.451, "c": 14.642, "beta": 98.04}, "sites": [["Pb", "2a", 0, 0, 0], ["Pb", "4i", 0.127, 0, 0.4637], ["Pb", "4i", 0.216, 0, 0.7606], ["S", "4i", 0.281, 0, 0.5951], ["I", "4i", 0.1193, 0, 0.2036], ["I", "4i", 0.3633, 0, 0.0645], ["I", "4i", 0.4268, 0, 0.3557]], "relaxed_in": "r²SCAN+rVV10", "starting_structure": "a measured one from the Crystallography Open Database"}, "ground_state": {"method": "r²SCAN+rVV10", "program": "dft", "energy_above_hull_meV_per_atom": 0, "magnetic_order": "none"}, "notes_on_the_results": {"notes": ["ε∞ is 6.99 and ε₀ is 23.9, and 1/ε∞ − 1/ε₀, as a mean over directions, is 0.100. The longitudinal polar modes that screen most lie between 9 and 31 meV. One mean stands for them only roughly.", "Electrons, at the zone-boundary point k = (1, 0, 0): the conductivity mass is 0.46, and α uses ⟨√m⟩² = 0.66. Summed over the polar modes, α is 2.59, and with a mean phonon of 14 meV the length √(ħ/2mω) is 19.9 Å. The polaron is bound by 39.0 meV, and its mass is 1.1. With the band's anisotropy, the coupling is taken to add to the polaron's mass as α = 3.77 would in a round band. By direction and band, the masses run from about 0.21 to 13 or more, so one mass stands for them only roughly.", "Holes, at the zone-boundary point k = (1, 0, 0): the conductivity mass is 0.78, and α uses ⟨√m⟩² = 0.90. Summed over the polar modes, α is 3.00, and with a mean phonon of 14 meV the length √(ħ/2mω) is 17.1 Å. The polaron is bound by 45.3 meV, and its mass is 1.7. With the band's anisotropy, the coupling is taken to add to the polaron's mass as α = 3.55 would in a round band. By direction and band, the masses run from about 0.39 to 1.9 or more, so one mass stands for them only roughly. Another valley at a point near k = (0, 0.21, 0), 0.09 eV further from the gap, is left out."]}, "run_times": {"this_property": ["r²SCAN+rVV10 finite-difference Γ-point phonons with their ground state (13 atoms, 40 k-points): 1.9 min on 16 vCPUs (AMD EPYC).", "r²SCAN DFPT permittivity and Born charges with their ground state (13 atoms, 40 k-points, further k-points of its own for the field's response): 62 s on 16 vCPUs (Intel Xeon).", "r²SCAN+rVV10 single point with band energies (13 atoms, 24 k-points, bands at 105 k-points): 22 s on 16 vCPUs (AMD EPYC).", "r²SCAN+rVV10 single point with band energies, 2 runs (13 atoms, 24 k-points): 8 s (bands at 22 k-points) and 9 s (bands at 16 k-points) on 16 vCPUs (Intel Xeon).", "r²SCAN+rVV10 single point with band energies (13 atoms, 24 k-points, bands at 15 k-points): 10 s on 4 vCPUs (AMD EPYC).", "Together these used 59 vCPU-minutes."]}}